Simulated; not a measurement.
{"molecule": "RhCp(C2Me2)", "what": "How (2-butyne)(cyclopentadienyl)rhodium ionises, takes up an electron and breaks into ions, in the gas", "formula": "C9H11Rh", "ligands": {"Cp": "cyclopentadienyl", "C2Me2": "2-butyne"}, "about": "Each species is calculated as one molecule in vacuum, in its lowest form found. Molecules are chosen to fill series, and some have never been made.", "series": ["The ions of MCp(C2Me2), in the gas", "The ions of RhCpL (L neutral), in the gas", "Ions by the loss of Cp from MCp(C2Me2), in the gas", "Ions by the loss of Cp from RhCpL (L neutral), in the gas", "Ions by the loss of C2Me2 from MCp(C2Me2), in the gas", "Ions by the loss of L from RhCpL (L neutral), in the gas"], "method": {"program": "PySCF 2.15.1, with density fitting. Our own code converges most of its orbitals, by direct minimisation, moves the atoms, and does some of its sums in a faster order.", "structures": "Relaxed in ωB97X-D3(BJ) and def2-TZVP (def2-SVP on C and H past 12 atoms), with core potentials beyond Kr, and with diffuse s and p functions for an anion. Differences of its forces gave the harmonic vibrations. Hirshfeld's charges and spins rest on spherical, spin-restricted Hartree–Fock atoms in their ground configurations, with fractional fillings.", "search": "A neutral's shapes, conformers and spins were searched with the learned potential OrbMol-v2, and then with DFT. Each ion was relaxed in its likely spins, first in def2-SVP, from the neutral's structure, from forms that the potential proposed and, with up to 8 atoms, from stretched and bent ones. It's the lowest form that any start reached, even if its bonds changed. Other isomers weren't searched for, and may lie lower.", "energies": "Differences of single points on those structures, with all electrons and scalar relativity (X2C), in x2c-TZVPPall with diffuse s, p and d functions (on H, x2c-TZVPall with a diffuse s). Each electronic state is the lowest found in ωB97X-D3(BJ), and the other methods start from it. Open shells are unrestricted, and so is a singlet where that was found to lower it. The main method is ωB97M-V, whose VV10 term is added after convergence, and B2GP-PLYP is a double hybrid. Each species has the spin that is lowest in ωB97M-V, unless all three other functionals put another lower. PBE0, and r²SCAN more so, tend to spread a hole or an extra electron too widely, which makes such ions too stable. An anion counts only if it holds its electron, in ωB97M-V and at its own structure, since the energy of one that doesn't depends on the basis.", "shared_terms": "Every method's value includes the same spin–orbit shift, from two-component X2C with Boettger's screening, in a split-valence basis, with 30% exact and 70% non-collinear Slater exchange, whose spin part is scaled where a transition metal's spin would otherwise change. In tests that scaling itself lowered a state by up to 0.14 eV (2% of an ionisation energy), and which states had it isn't recorded. The shift can also miss much of a degenerate level's lowering, which matters most in small radicals of heavy metals. Adiabatic values and thresholds are for 0 K, with the same unscaled zero-point energies. Vertical ones have none. An affinity is positive where the anion lies below the neutral.", "neutrals_whose_search_was_refined_in_PBE0-D3(BJ)_in_dft": ["RhCp(C2Me2)", "Cp", "RhCp", "MeC≡CMe"]}, "checks_against_measurements": ["On 24 measured vertical ionisation energies of transition metals' compounds (d⁰ and d¹⁰ halides and oxides, metallocenes and two carbonyls), ωB97M-V is off by a mean of 0.22 eV (2.3%), which passes the limit of 5% that was set beforehand, as do its trends. It had no case like this one, so this counts as unchecked.", "On 23 measured adiabatic ionisation energies of transition metals' compounds (small oxides, carbonyls, Cp compounds and three monofluorides), ωB97M-V is off by a mean of 0.22 eV (2.9%), which passes the limit of 5% that was set beforehand, as do its trends. It had no case like this one, so this counts as unchecked.", "On 36 measured adiabatic electron affinities of transition metals' compounds (mostly oxides and carbonyls, with only two halides), ωB97M-V is off by a mean of 0.20 eV (9.8%), which passes the limit of 12% that was set beforehand, as do its trends. It had no case like this one, so this counts as unchecked.", "On 14 measured vertical detachment energies (two thirds of them of metal halides' closed-shell anions), ωB97M-V is off by a mean of 0.13 eV (2.7%), but that is too few to judge. It gave no value for 1 more. Its mean signed error is -2.0%, and its largest is 0.22 eV. Its differences between related molecules are 17% off, and 5 of the 5 that are clearly not zero have the right sign. The other methods' mean errors are PBE0-D3(BJ) 11.1% on 14, r²SCAN-D4 15.0% on 14, B2GP-PLYP-D3(BJ) 5.4% on 14, CCSD(T) 1.2% on 14.", "On 16 measured thresholds of dissociative ionisation (of halomethanes, three hydrides and three carbonyls), ωB97M-V is off by a mean of 0.25 eV (2.1%), which passes the limit of 3% that was set beforehand, as do its trends. It had no case like this one, so this counts as unchecked.", "Vertical affinities and the other thresholds have no check of their own."], "check_of_the_search": "120 of these molecules, of up to 25 atoms, were drawn at random and calculated again from other starts, with twice the search. Of 63 main-group ones, 59 kept their ionisation energies and adiabatic affinity within 0.05 eV (about 0.5% of an ionisation energy), and in 1 a value changed by over 0.2 eV or only one search found the ion. Of 57 with a transition metal, 54 kept their ionisation energies and adiabatic affinity within 0.05 eV (about 0.5% of an ionisation energy), and in none a value changed by over 0.2 eV or only one search found the ion.", "check_in_a_second_code": "Psi4 1.11 repeated ωB97M-V's single points for 56 small molecules drawn at random, from its own first guess and with no search for the electronic state. Of 99 adiabatic ionisation energies and affinities, 88 agree within 0.02 eV (about 0.2% of an ionisation energy, or 1% of an affinity), and 9 differ by over 0.1 eV. In 8 of those Psi4's total energies are the higher, as they would be if it stopped in a higher state. The median difference is 0.3 meV. ", "doubts": ["Some of these results are doubtful; see the notes after them."], "ionisation": {"vertical_ionisation_energy": {"eV": {"ωB97M-V": 7.69, "PBE0-D3(BJ)": 7.49, "r²SCAN-D4": 7.41, "B2GP-PLYP-D3(BJ)": 7.68}, "agreement": "They agree on its sign, and span 0.28 eV (4% of ωB97M-V's).", "of_which_eV": {"spin–orbit": 0.0}}, "adiabatic_ionisation_energy": {"eV": {"ωB97M-V": 6.92, "PBE0-D3(BJ)": 6.86, "r²SCAN-D4": 6.84, "B2GP-PLYP-D3(BJ)": 7.0}, "agreement": "They agree on its sign, and span 0.16 eV (2% of ωB97M-V's).", "of_which_eV": {"zero-point": 0.0, "spin–orbit": 0.0}}, "the_ion's_relaxation_from_the_neutral's_structure_in_ωB97M-V_eV": -0.77, "the_orbital_that_is_emptied_in_ωB97M-V": {"percent_on": {"Rh 4d": 60, "C 2p": 20, "Rh 5s": 13}, "rms_radius_Å": 1.5, "without_that_electron_it_is_a": "doublet"}}, "attachment": {"vertical_electron_affinity": {"eV": {"ωB97M-V": 0.28, "PBE0-D3(BJ)": 0.26, "r²SCAN-D4": 0.24, "B2GP-PLYP-D3(BJ)": 0.17}, "agreement": "They agree on its sign, and span 0.11 eV (39% of ωB97M-V's).", "of_which_eV": {"spin–orbit": -0.01}}, "adiabatic_electron_affinity": {"eV": {"ωB97M-V": 0.7, "PBE0-D3(BJ)": 0.6, "r²SCAN-D4": 0.6, "B2GP-PLYP-D3(BJ)": 0.47}, "agreement": "They agree on its sign, and span 0.23 eV (33% of ωB97M-V's).", "of_which_eV": {"zero-point": 0.1, "spin–orbit": 0.0}}, "anion's_vertical_detachment_energy": {"eV": {"ωB97M-V": 0.93, "PBE0-D3(BJ)": 0.88, "r²SCAN-D4": 0.83, "B2GP-PLYP-D3(BJ)": 0.76}, "agreement": "They agree on its sign, and span 0.17 eV (18% of ωB97M-V's).", "of_which_eV": {"spin–orbit": -0.01}}, "the_ion's_relaxation_from_the_neutral's_structure_in_ωB97M-V_eV": -0.32, "the_extra_electron's_orbital_in_the_relaxed_anion_in_ωB97M-V": {"percent_on": {"Rh 4d": 57, "C 2p": 40}, "rms_radius_Å": 1.9, "without_that_electron_it_is_a": "singlet"}}, "breaking": {"a_threshold_is": "The least energy that an electron has to bring, for two parts at rest in their lowest forms. An ion can appear later than that, since no barrier or rate of breaking is calculated, and attachment happens only at the molecule's resonances, which aren't calculated either. A negative threshold means that the step gives out energy. To break a bond into neutrals or an ion pair, an electron usually has to excite the molecule first, which can take several eV more than the energy given. Only the breaks that are listed were calculated, and another, such as one within a ligand or the loss of H2 or HX, may need less.", "breaks": [{"parts": [{"species": "Rh(C2Me2)", "name": "(2-butyne)rhodium", "spins": {"Rh(C2Me2)": "doublet", "Rh(C2Me2)⁺": "triplet", "Rh(C2Me2)⁻": "singlet"}, "in_ωB97M-V_eV": {"adiabatic ionisation energy": 6.83, "adiabatic electron affinity": 0.32}}, {"species": "Cp", "name": "cyclopentadienyl radical", "spins": {"Cp": "doublet", "Cp⁺": "triplet", "Cp⁻": "singlet"}, "in_ωB97M-V_eV": {"adiabatic ionisation energy": 8.32, "adiabatic electron affinity": 1.78}}], "thresholds": [{"bond dissociation energy at 0 K": "RhCp(C2Me2) → Rh(C2Me2) + Cp", "eV": {"ωB97M-V": 3.7, "PBE0-D3(BJ)": 3.72, "r²SCAN-D4": 3.82, "B2GP-PLYP-D3(BJ)": 4.11}, "agreement": "They agree on its sign, and span 0.41 eV (11% of ωB97M-V's).", "of_which_eV": {"zero-point": -0.19, "spin–orbit": -0.02}}, {"dissociative ionisation": "e⁻ + RhCp(C2Me2) → Rh(C2Me2)⁺ + Cp + 2 e⁻", "eV": {"ωB97M-V": 10.53, "PBE0-D3(BJ)": 10.71, "r²SCAN-D4": 11.0, "B2GP-PLYP-D3(BJ)": 11.29}, "agreement": "They agree on its sign, and span 0.76 eV (7% of ωB97M-V's).", "of_which_eV": {"zero-point": -0.19, "spin–orbit": -0.06}, "dissociation_energy_of_RhCp(C2Me2)⁺_into_these_in_ωB97M-V_eV": 3.61}, {"dissociative ionisation": "e⁻ + RhCp(C2Me2) → Rh(C2Me2) + Cp⁺ + 2 e⁻", "eV": {"ωB97M-V": 12.02, "PBE0-D3(BJ)": 11.96, "r²SCAN-D4": 12.02, "B2GP-PLYP-D3(BJ)": 12.29}, "agreement": "They agree on its sign, and span 0.33 eV (3% of ωB97M-V's).", "of_which_eV": {"zero-point": -0.12, "spin–orbit": -0.02}, "dissociation_energy_of_RhCp(C2Me2)⁺_into_these_in_ωB97M-V_eV": 5.1}, {"dissociative attachment": "e⁻ + RhCp(C2Me2) → Rh(C2Me2)⁻ + Cp", "eV": {"ωB97M-V": 3.38, "PBE0-D3(BJ)": 3.35, "r²SCAN-D4": 3.29, "B2GP-PLYP-D3(BJ)": 3.35}, "agreement": "They agree on its sign, and span 0.09 eV (3% of ωB97M-V's).", "of_which_eV": {"zero-point": -0.22, "spin–orbit": -0.02}, "dissociation_energy_of_RhCp(C2Me2)⁻_into_these_in_ωB97M-V_eV": 4.07}, {"dissociative attachment": "e⁻ + RhCp(C2Me2) → Rh(C2Me2) + Cp⁻", "eV": {"ωB97M-V": 1.92, "PBE0-D3(BJ)": 1.99, "r²SCAN-D4": 2.13, "B2GP-PLYP-D3(BJ)": 2.27}, "agreement": "They agree on its sign, and span 0.35 eV (18% of ωB97M-V's).", "of_which_eV": {"zero-point": -0.19, "spin–orbit": -0.02}, "dissociation_energy_of_RhCp(C2Me2)⁻_into_these_in_ωB97M-V_eV": 2.62}, {"ion pair": "e⁻ + RhCp(C2Me2) → Rh(C2Me2)⁺ + Cp⁻ + e⁻", "eV": {"ωB97M-V": 8.75, "PBE0-D3(BJ)": 8.98, "r²SCAN-D4": 9.31, "B2GP-PLYP-D3(BJ)": 9.46}, "agreement": "They agree on its sign, and span 0.71 eV (8% of ωB97M-V's).", "of_which_eV": {"zero-point": -0.19, "spin–orbit": -0.06}}]}, {"parts": [{"species": "RhCp", "name": "(cyclopentadienyl)rhodium", "spins": {"RhCp": "triplet", "RhCp⁺": "doublet", "RhCp⁻": "quartet"}, "in_ωB97M-V_eV": {"adiabatic ionisation energy": 6.57, "adiabatic electron affinity": 0.5}}, {"species": "MeC≡CMe", "name": "2-butyne", "spins": {"MeC≡CMe": "singlet", "MeC≡CMe⁺": "doublet"}, "in_ωB97M-V_eV": {"adiabatic ionisation energy": 9.22}, "notes": ["No form of MeC≡CMe⁻ was found that holds its electron and lies less than 1 eV above MeC≡CMe, in ωB97X-D3(BJ) and without zero-point energy."]}], "thresholds": [{"bond dissociation energy at 0 K": "RhCp(C2Me2) → RhCp + MeC≡CMe", "eV": {"ωB97M-V": 2.29, "PBE0-D3(BJ)": 2.59, "r²SCAN-D4": 2.89, "B2GP-PLYP-D3(BJ)": 2.98}, "agreement": "They agree on its sign, and span 0.69 eV (30% of ωB97M-V's).", "of_which_eV": {"zero-point": -0.09, "spin–orbit": -0.01}}, {"dissociative ionisation": "e⁻ + RhCp(C2Me2) → RhCp⁺ + MeC≡CMe + 2 e⁻", "eV": {"ωB97M-V": 8.86, "PBE0-D3(BJ)": 9.13, "r²SCAN-D4": 9.37, "B2GP-PLYP-D3(BJ)": 9.4}, "agreement": "They agree on its sign, and span 0.54 eV (6% of ωB97M-V's).", "of_which_eV": {"zero-point": -0.09, "spin–orbit": -0.01}, "dissociation_energy_of_RhCp(C2Me2)⁺_into_these_in_ωB97M-V_eV": 1.94}, {"dissociative ionisation": "e⁻ + RhCp(C2Me2) → RhCp + MeC≡CMe⁺ + 2 e⁻", "eV": {"ωB97M-V": 11.52, "PBE0-D3(BJ)": 11.7, "r²SCAN-D4": 11.87, "B2GP-PLYP-D3(BJ)": 12.33}, "agreement": "They agree on its sign, and span 0.81 eV (7% of ωB97M-V's).", "of_which_eV": {"zero-point": -0.2, "spin–orbit": -0.01}, "dissociation_energy_of_RhCp(C2Me2)⁺_into_these_in_ωB97M-V_eV": 4.6}, {"dissociative attachment": "e⁻ + RhCp(C2Me2) → RhCp⁻ + MeC≡CMe", "eV": {"ωB97M-V": 1.79, "PBE0-D3(BJ)": 1.96, "r²SCAN-D4": 2.11, "B2GP-PLYP-D3(BJ)": 2.35}, "agreement": "They agree on its sign, and span 0.56 eV (31% of ωB97M-V's).", "of_which_eV": {"zero-point": -0.11, "spin–orbit": -0.01}, "dissociation_energy_of_RhCp(C2Me2)⁻_into_these_in_ωB97M-V_eV": 2.49}, {"ion pair": "e⁻ + RhCp(C2Me2) → RhCp⁻ + MeC≡CMe⁺ + e⁻", "eV": {"ωB97M-V": 11.01, "PBE0-D3(BJ)": 11.07, "r²SCAN-D4": 11.09, "B2GP-PLYP-D3(BJ)": 11.71}, "agreement": "They agree on its sign, and span 0.70 eV (6% of ωB97M-V's).", "of_which_eV": {"zero-point": -0.22, "spin–orbit": -0.01}}]}], "notes": ["In ωB97M-V the lowest dissociative ionisation here is e⁻ + RhCp(C2Me2) → RhCp⁺ + MeC≡CMe + 2 e⁻, at 8.86 eV. It's the lowest in the other methods too.", "In ωB97M-V the lowest dissociative attachment here is e⁻ + RhCp(C2Me2) → RhCp⁻ + MeC≡CMe, at 1.79 eV. Another is lower in B2GP-PLYP-D3(BJ)."]}, "structures": [{"species": "RhCp(C2Me2)", "spin": "singlet", "in_ωB97X-D3(BJ)": {"parts": [{"part": "Rh", "count": 1, "Hirshfeld_charge_e": 0.26}, {"part": "Cp", "count": 1, "distances_Å": {"Rh–C": [2.165, 2.187, 2.233, 2.242, 2.243]}, "Hirshfeld_charge_e": -0.1}, {"part": "C2Me2", "count": 1, "distances_Å": {"Rh–C": [1.926, 1.929]}, "Hirshfeld_charge_e": -0.15}], "angles_degrees": {"C2Me2–Rh–Cp": [180]}, "zero_point_energy_eV": 4.67, "atoms_Å": "Rh 0.000 0.000 0.000; C -1.523 1.080 -1.243; C -1.756 -0.346 -1.218; C -0.679 -1.004 -1.886; C 0.288 -0.009 -2.168; C -0.254 1.286 -1.808; H -2.190 1.842 -0.842; H -2.649 -0.829 -0.823; H -0.585 -2.074 -2.064; H 1.263 -0.174 -2.627; H 0.253 2.241 -1.934; C 0.791 1.479 2.824; C 0.633 0.444 1.767; C 0.882 -0.830 1.498; C 1.482 -2.063 2.074; H 1.366 2.333 2.434; H -0.195 1.869 3.119; H 1.300 1.090 3.722; H 0.729 -2.865 2.112; H 1.880 -1.903 3.089; H 2.297 -2.424 1.427"}}, {"species": "RhCp(C2Me2)⁺", "spin": "doublet", "⟨S²⟩_in_ωB97M-V": 0.76, "spins_relaxed": ["doublet", "quartet"], "starts_relaxed": {"by the learned potential": 30, "by DFT": 3}, "in_ωB97X-D3(BJ)": {"parts": [{"part": "Rh", "count": 1, "Hirshfeld_charge_e": 0.43, "Hirshfeld_spin": 0.64}, {"part": "Cp", "count": 1, "distances_Å": {"Rh–C": [2.141, 2.172, 2.202, 2.224, 2.233]}, "Hirshfeld_charge_e": 0.33, "Hirshfeld_spin": 0.23}, {"part": "C2Me2", "count": 1, "distances_Å": {"Rh–C": [2.042, 2.043]}, "Hirshfeld_charge_e": 0.24, "Hirshfeld_spin": 0.13}], "angles_degrees": {"C2Me2–Rh–Cp": [153]}, "zero_point_energy_eV": 4.666, "atoms_Å": "Rh 0.000 0.000 0.000; C -1.483 1.444 -0.751; C -1.854 0.073 -1.067; C -0.906 -0.451 -1.991; C 0.131 0.512 -2.107; C -0.262 1.712 -1.395; H -2.043 2.118 -0.104; H -2.749 -0.437 -0.706; H -0.913 -1.451 -2.424; H 1.052 0.396 -2.681; H 0.318 2.633 -1.338; C 0.372 2.058 2.461; C 0.503 0.721 1.844; C 0.768 -0.521 1.819; C 1.233 -1.843 2.296; H 0.494 2.863 1.726; H -0.627 2.148 2.917; H 1.123 2.175 3.256; H 0.547 -2.205 3.078; H 2.238 -1.736 2.733; H 1.274 -2.591 1.493"}}, {"species": "RhCp(C2Me2)⁻", "spin": "doublet", "⟨S²⟩_in_ωB97M-V": 0.76, "starts_relaxed": {"by the learned potential": 26, "by DFT": 2}, "in_ωB97X-D3(BJ)": {"parts": [{"part": "Rh", "count": 1, "Hirshfeld_charge_e": 0.16, "Hirshfeld_spin": 0.75}, {"part": "Cp", "count": 1, "distances_Å": {"Rh–C": [2.342, 2.347, 2.351, 2.352, 2.354]}, "Hirshfeld_charge_e": -0.62, "Hirshfeld_spin": 0.14}, {"part": "C2Me2", "count": 1, "distances_Å": {"Rh–C": [1.98, 1.98]}, "Hirshfeld_charge_e": -0.54, "Hirshfeld_spin": 0.1}], "angles_degrees": {"C2Me2–Rh–Cp": [180]}, "zero_point_energy_eV": 4.574, "atoms_Å": "Rh 0.000 0.000 0.000; C -1.570 1.080 -1.370; C -1.858 -0.316 -1.406; C -0.740 -0.981 -1.993; C 0.227 0.008 -2.343; C -0.283 1.281 -1.953; H -2.227 1.860 -0.981; H -2.766 -0.793 -1.037; H -0.652 -2.055 -2.169; H 1.194 -0.177 -2.814; H 0.221 2.240 -2.080; C 0.832 1.445 2.899; C 0.660 0.431 1.816; C 0.914 -0.827 1.549; C 1.534 -2.041 2.159; H 1.423 2.306 2.541; H -0.145 1.849 3.218; H 1.338 1.032 3.795; H 0.805 -2.869 2.216; H 1.921 -1.856 3.181; H 2.373 -2.407 1.540"}}], "notes_on_the_results": {"doubts": ["The double hybrid lies 0.62 eV outside the other functionals' range for e⁻ + RhCp(C2Me2) → RhCp⁻ + MeC≡CMe⁺ + e⁻. Either side may be wrong, as where one determinant describes a species badly.", "The methods disagree on the spin of Rh(C2Me2)⁺: the singlet is lower in r²SCAN-D4, by up to 0.07 eV. The relaxed Rh(C2Me2)⁺ is taken as the triplet in every method."]}, "run_times": ["ωB97X-D3(BJ) relaxations of a neutral species, with its vibrations, and its single points in four functionals and with spin–orbit coupling, and its ions at that structure, its Hartree–Fock orbitals and its dipole in small fields, in PySCF (21 atoms): 1,083 s on 16 vCPUs (AMD EPYC).", "search over the ions' shapes, conformers and spins, with the learned potential OrbMol-v2, 5 runs (10 to 21 atoms): 28 to 127 s each on 4 vCPUs (AMD EPYC).", "ωB97X-D3(BJ) relaxations of a cation, with its vibrations, and its single points in four functionals and with spin–orbit coupling, in PySCF (21 atoms): 1,307 s on 16 vCPUs (Intel Xeon).", "ωB97X-D3(BJ) relaxations of an anion, with its vibrations, and its single points in four functionals and with spin–orbit coupling, in PySCF (21 atoms): 2,293 s on 16 vCPUs (AMD EPYC).", "search over shapes, conformers and spins, with the learned potential OrbMol-v2 (11 atoms): 49 s on 4 vCPUs (AMD EPYC).", "ωB97X-D3(BJ) relaxations of a neutral species, with its vibrations, and its single points in four functionals and with spin–orbit coupling, and its ions at that structure, its Hartree–Fock orbitals and its dipole in small fields, in PySCF, 2 runs (11 atoms): 1,400 to 1,481 s each on 8 vCPUs (AMD EPYC).", "ωB97X-D3(BJ) relaxations of a cation, with its vibrations, and its single points in four functionals and with spin–orbit coupling, in PySCF, 2 runs (11 atoms): 581 to 1,093 s each on 8 vCPUs (AMD EPYC).", "ωB97X-D3(BJ) relaxations of an anion, with its vibrations, and its single points in four functionals and with spin–orbit coupling, in PySCF, 2 runs (11 atoms): 1,165 to 1,202 s each on 8 vCPUs (AMD EPYC).", "ωB97X-D3(BJ) relaxations of a neutral species, with its vibrations, and its single points in four functionals and with spin–orbit coupling, and its ions at that structure, its Hartree–Fock orbitals and its dipole in small fields, in PySCF, 2 runs (10 atoms): 196 to 519 s each on 4 vCPUs (AMD EPYC).", "ωB97X-D3(BJ) relaxations of a cation, with its vibrations, and its single points in four functionals and with spin–orbit coupling, in PySCF, 2 runs (10 atoms): 349 to 537 s each on 4 vCPUs (AMD EPYC).", "ωB97X-D3(BJ) relaxations of an anion, with its vibrations, and its single points in four functionals and with spin–orbit coupling, in PySCF (10 atoms): 441 s on 4 vCPUs (AMD EPYC).", "ωB97X-D3(BJ) relaxations of an anion, in PySCF (10 atoms): 78 s on 4 vCPUs (AMD EPYC)."]}